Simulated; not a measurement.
{"formula": "C9H3Cl3N4O5", "space_group": "P2_1", "property": "refractive index and optical absorption", "method": {"name": "r²SCAN+rVV10 by independent particles, moved to HSE06's gap, without excitons, local fields, phonons or spin–orbit coupling", "program": "dft", "known_error": "In our tests on three crystals of molecules or rare-gas atoms the refractive index was 6 to 9% too high, partly because their relaxed cells are denser than the measured ones."}, "notes": ["Local fields, which are strong in a molecule or a molecular ion, would lower the index most along its bonds, and can halve the birefringence, though they hardly changed a carbonate's.", "The onsets rest on HSE06's gap, which is too narrow in such crystals, and leave out excitons, which lower a real edge and so take back much of that error, or reverse it. In our two tests, that gap lay 0.3 and 0.4 eV above the measured edge of absorption.", "Coordinates of k are in the reciprocal axes of the conventional cell.", "The remaining notes are on the crystal's structure and ground state.", "In a crystal of molecules, the gap in r²SCAN+rVV10 was typically 35 to 45% narrower than by G₀W₀ in our tests."], "structure": {"cell": {"a": 5.319, "b": 10.477, "c": 11.17, "beta": 100.88}, "sites": [["C", "2a", 0.0082, 0, 0.4334], ["C", "2a", 0.0072, 0.5596, 0.4576], ["C", "2a", 0.0509, 0.3378, 0.9066], ["C", "2a", 0.0723, 0.7419, 0.0229], ["C", "2a", 0.1705, 0.4587, 0.7821], ["C", "2a", 0.179, 0.5258, 0.6688], ["C", "2a", 0.2009, 0.6438, 0.4452], ["C", "2a", 0.3768, 0.6108, 0.6607], ["C", "2a", 0.3832, 0.6669, 0.5491], ["H", "2a", 0.1613, 0.9335, 0.4279], ["H", "2a", 0.2093, 0.6888, 0.3588], ["H", "2a", 0.4755, 0.1322, 0.2612], ["O", "2a", 0.1705, 0.0843, 0.7457], ["O", "2a", 0.2361, 0.2687, 0.3715], ["O", "2a", 0.2638, 0.3942, 0.965], ["O", "2a", 0.3598, 0.9567, 0.6386], ["O", "2a", 0.3984, 0.2964, 0.5628], ["N", "2a", 0.0179, 0.8727, 0.2059], ["N", "2a", 0.1886, 0.0314, 0.6503], ["N", "2a", 0.3444, 0.4746, 0.8811], ["N", "2a", 0.4016, 0.2511, 0.4618], ["Cl", "2a", 0.1745, 0.8203, 0.8989], ["Cl", "2a", 0.1643, 0.1258, 0.0352], ["Cl", "2a", 0.3337, 0.6701, 0.1196]], "relaxed_in": "r²SCAN+rVV10", "starting_structure": "a measured one from the Crystallography Open Database"}, "values": {"refractive_index_at_long_wavelengths": 1.82, "electronic_permittivity": 3.32, "refractive_index_at_589_nm": 1.88, "refractive_index_at_589_nm_by_polarisation": {"along b": 1.76, "at 17° from a": 1.82, "at 28° from c": 2.04}, "birefringence_at_long_wavelengths": 0.253, "birefringence_at_589_nm": 0.288, "abbe_number": 19, "onset_of_direct_absorption_at_1_per_μm_eV": 3.76, "onset_above_band_gap_eV": 0.07, "onset_of_direct_absorption_at_10_per_μm_eV": 3.94, "direct_absorption_at_589_nm_per_μm": 0, "efficiency_of_an_ideal_solar_cell_0.5_μm_thick_by_direct_absorption_percent": 0.4}, "ground_state": {"method": "r²SCAN+rVV10", "program": "dft", "energy_above_hull_meV_per_atom": 530, "magnetic_order": "none"}, "notes_on_the_results": {"notes": ["Every transition is moved up by 0.89 eV, which makes the least direct gap 3.75 eV, as in HSE06. The band gap in HSE06 is 3.69 eV, and without phonons nothing is absorbed between the two.", "The transition across r²SCAN+rVV10's least direct gap, at the zone-boundary point k = (0.5, 0, 0), is weak: its Kane energy 2|p|²/m is 0.09 eV, as a mean over polarisations. The first transition at that point whose mean Kane energy is 1 eV or more lies 1.03 eV higher.", "Some polarisation reaches 1 per μm at 3.75 eV, and at 3.86 eV all of them do, a spread of 0.11 eV. The first polarisation lies at 37° from c and the last at 33° from c, 70° apart.", "Up to 11 eV, the mean ε₂, smoothed by 0.1 eV, has 6 peaks, of which the lowest in energy and the most prominent are 1.1 at 4.0 eV, 4.7 at 5.1 eV, 4.6 at 5.7 eV and 1.7 at 6.8 eV."]}, "run_times": {"this_property": ["HSE06 single point with band energies (48 atoms, 20 k-points, bands at 8 k-points): 97 s on 32 vCPUs (Intel Xeon).", "r²SCAN+rVV10 single point with independent-particle optics (48 atoms, 45 k-points, 245 bands, k·p interpolation between the k-points): 3.2 min on 16 vCPUs (Intel Xeon).", "r²SCAN+rVV10 single point with independent-particle optics (48 atoms, 45 k-points, 1 k-point for the optics, 73 empty bands): 49 s on 16 vCPUs (AMD EPYC).", "Together these used 1.9 vCPU-hours."]}}